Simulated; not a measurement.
{"reaction": "SiHMe(OEt)2 + HF → SiHMeF(OEt) + EtOH", "what": "Exchange of OEt in diethoxy(methyl)silane (DEMS) with HF, in the gas", "ligands": {"Me": "methyl", "OEt": "ethoxo"}, "about": "Each species is calculated as one uncharged molecule in vacuum, in its lowest form found, whatever its form in a real solid, liquid or vapour. Molecules are chosen to fill series, and some have never been made.", "series": ["Exchange of OEt in SiHMe(OEt)2 with a co-reactant, in the gas"], "method": {"program": "The DFT code, in Gaussian basis sets, with all electrons and scalar relativity (X2C).", "structures": "Shapes, conformers and spins were searched with the learned potential OrbMol-v2. The lowest few of each spin were then relaxed in PBE0-D3(BJ), which also gave the harmonic vibrations. That used x2c-TZVPPall on C and H, and the energies' basis on other atoms.", "energies": "Single points on those structures, each with a search for lower electronic states, in x2c-TZVPPall (quadruple zeta from K on) with added diffuse functions, and with no counterpoise correction. Open shells are unrestricted, and so is a singlet where that lowers it. Each species has the spin that is lowest in ωB97M-V, which is the main method. ωB97M(2) is a double hybrid.", "CCSD(T)": "On restricted Hartree–Fock orbitals, in x2c-TZVPPall, plus MP2's change on going to x2c-QZVPPall with added diffuse functions. Hf to Hg instead have cc-pwCVTZ-PP and cc-pwCVQZ-PP, with core potentials. The valence is correlated, with any shells just under it, and the rest is frozen. It isn't extrapolated to a complete basis.", "thermal_terms": "An ideal gas at 1 bar, of rigid rotors with PBE0-D3(BJ)'s unscaled harmonic vibrations. The entropy of modes under about 100 cm⁻¹ is damped by Grimme's formula. Only one conformer counts, so entropies and free energies of floppy molecules are rough. All the methods share these terms, and the spin–orbit shift.", "charges_and_bond_orders": "Intrinsic charges and spin populations come from the DFT code's own form of intrinsic atomic orbitals, and bond orders are Wiberg–Mayer indices in similar orbitals.", "spin_orbit_coupling": "Only degenerate radicals' first-order lowering is counted, from their PBE0 orbitals, or for a free atom from the DFT code's built-in PBE atom."}, "check_against_measurements": "This reaction counts as unchecked, as the check had too few cases like it. On 30 measured exchange enthalpies (nearly all the mean, per ligand, of replacing all of a centre's halides, methyls or hydrides with HF or water), ωB97M-V is off by a mean of 5 kJ/mol (11%), and passes the marks that were set beforehand.", "check_of_the_search": "Of 139 random reactions that were searched again, with 2.5 times the effort and other random starts, 0 of 263 species and 2 of 32 saddles came out over 4 kJ/mol lower. The largest fall in a barrier was 41 kJ/mol (13%). The reaction enthalpies moved by a mean of 0.1 kJ/mol (0.04%). That leaves out 1 whose repeat hadn't ended.", "products_less_reactants": {"enthalpy_at_298_K_kJ_per_mol": {"ωB97M-V": -41.1, "PBE0-D3(BJ)": -39.7, "r²SCAN-D4": -44.3, "ωB97M(2)": -40.6, "CCSD(T)": -39.1}, "agreement": "The 5 values agree on its sign. They span 5 kJ/mol, or 13% of ωB97M-V's.", "its_parts_kJ_per_mol": {"ωB97M-V electronic energy": -43.7, "spin–orbit shift": 0.0, "PBE0-D3(BJ) zero-point energy": 5.9, "heating to 298 K": -3.3}, "PBE0-D3(BJ)_entropy_at_298_K_J_per_mol_K": 32, "ωB97M-V_Gibbs_energy_at_1_bar_kJ_per_mol": {"298 K": -51, "500 K": -58, "700 K": -65}, "D3(BJ)_dispersion's_part_of_PBE0's_value_kJ_per_mol": 10.0}, "barrier": {"path": "One step, in the reactant's spin, in which one molecule of the co-reactant binds to the centre, and passes a hydrogen to the leaving ligand's donor atom. No other mechanism was searched, and one may be faster. Any complex of the two reactants isn't calculated here. Where a Lewis acid meets a base such as NH3 or H2O, the barrier from their complex can be higher by 100 kJ/mol or more.", "search": "It's the lowest found in 40 tries with the learned potential OrbMol-v2, refined in PBE0-D3(BJ). Only the potential's own saddle, which lies close by, was followed downhill to both sides.", "check_against_measurements": "This kind of step is unchecked, as the check had no such case. A check on 9 measured activation energies (of β-hydride elimination from alkyls of B, Al and Ga, and of the decay of SiH4, Si2H6 and GeH4) missed its marks, as only 5 gave a saddle in PBE0. With ωB97M-V added for such saddles, 9 of the same cases give one, and ωB97M-V is off by a mean of 10 kJ/mol (6.3%), and most on Si2H6, whose saddle lies under its products. Its changes between like molecules are 83% off, and too few are clear for a verdict.", "from_the_separate_reactants_to_the_saddle_without_tunnelling": {"enthalpy_at_298_K_kJ_per_mol": {"ωB97M-V": 43.6, "PBE0-D3(BJ)": 42.8, "r²SCAN-D4": 35.9, "ωB97M(2)": 49.0, "CCSD(T)": 54.5}, "agreement": "The 5 values agree on its sign. They span 19 kJ/mol, or 43% of ωB97M-V's.", "its_parts_kJ_per_mol": {"ωB97M-V electronic energy": 45.0, "spin–orbit shift": 0.0, "PBE0-D3(BJ) zero-point energy": 4.6, "heating to 298 K": -5.9}, "PBE0-D3(BJ)_entropy_at_298_K_J_per_mol_K": -155, "ωB97M-V_Gibbs_energy_at_1_bar_kJ_per_mol": {"298 K": 90, "500 K": 122, "700 K": 155}, "D3(BJ)_dispersion's_part_of_PBE0's_value_kJ_per_mol": -4.7}, "saddle_in_PBE0-D3(BJ)": {"imaginary_wavenumber_cm⁻¹": 472, "breaking": [{"bond": "F–H", "length_Å": 1.277, "order": 0.27}, {"bond": "Si–O", "length_Å": 1.808, "order": 0.52}], "forming": [{"bond": "O–H", "length_Å": 1.09, "order": 0.52}, {"bond": "Si–F", "length_Å": 2.023, "order": 0.26}], "moving_hydrogen's_intrinsic_charge_e": 0.42, "centre's_intrinsic_charge_e": 1.39, "atoms_Å": "Si 0.000 0.000 0.000; H 0.994 1.091 -0.022; C -1.428 -0.122 1.174; H -1.186 0.388 2.106; H -2.329 0.307 0.737; H -1.625 -1.166 1.429; C -1.086 1.281 -3.575; C -0.147 0.571 -2.630; O -0.819 0.253 -1.436; H -1.445 2.210 -3.130; H -0.580 1.518 -4.514; H -1.951 0.654 -3.797; H 0.726 1.204 -2.418; H 0.236 -0.345 -3.102; C 0.973 -3.654 -1.663; C 0.031 -2.670 -1.023; O 0.771 -1.555 -0.506; H 0.408 -4.495 -2.069; H 1.688 -4.045 -0.937; H 1.527 -3.185 -2.476; H -0.533 -3.127 -0.206; H -0.680 -2.261 -1.740; F 1.157 -0.749 1.481; H 1.177 -1.574 0.506"}}, "rates": {"method": "Transition-state theory for this one path, with no tunnelling or recrossing, for a free precursor molecule in 100 Pa of the co-reactant. It's capped where the step or its reverse would outrun the collisions of hard spheres 5 Å across. Where the two bind by over about 90 kJ/mol, most of the precursor can be held as their complex, and reacts more slowly than this. It's the forward rate alone, in the high-pressure limit, so a small molecule at a reactor's pressure can be far slower, and a surface far faster. The rates aren't checked against measurements, and an error of 10 kJ/mol changes one 8-fold at 300 °C. The methods share their entropies, whose error can be tenfold too, and isn't in the spread.", "200 °C": {"log10_of_the_rate_per_s": {"ωB97M-V": -3.0, "PBE0-D3(BJ)": -2.9, "r²SCAN-D4": -2.1, "ωB97M(2)": -3.6, "CCSD(T)": -4.2}, "spread_across_methods_in_powers_of_ten": 2.1, "in_ωB97M-V": {"set_by": "the saddle", "ΔH_kJ_per_mol": 42, "log10_of_the_prefactor_of_exp(−ΔH/RT)_per_s": 1.7}}, "300 °C": {"log10_of_the_rate_per_s": {"ωB97M-V": -2.1, "PBE0-D3(BJ)": -2.0, "r²SCAN-D4": -1.4, "ωB97M(2)": -2.6, "CCSD(T)": -3.1}, "spread_across_methods_in_powers_of_ten": 1.7, "in_ωB97M-V": {"set_by": "the saddle", "ΔH_kJ_per_mol": 42, "log10_of_the_prefactor_of_exp(−ΔH/RT)_per_s": 1.7}}, "400 °C": {"log10_of_the_rate_per_s": {"ωB97M-V": -1.5, "PBE0-D3(BJ)": -1.4, "r²SCAN-D4": -0.9, "ωB97M(2)": -1.9, "CCSD(T)": -2.3}, "spread_across_methods_in_powers_of_ten": 1.4, "in_ωB97M-V": {"set_by": "the saddle", "ΔH_kJ_per_mol": 42, "log10_of_the_prefactor_of_exp(−ΔH/RT)_per_s": 1.7}}}, "species": [{"species": "SiHMe(OEt)2", "name": "diethoxy(methyl)silane (DEMS)", "formula": "C5H14O2Si", "spin": "singlet", "starts_relaxed": {"by the learned potential": 32, "by DFT, until clearly higher": 3}, "in_PBE0-D3(BJ)": {"bonds_to_the_centre": [{"ligand": "H", "count": 1, "distances_Å": {"Si–H": 1.483}, "bond_order": 0.88, "relaxed_force_constant_N_per_m": 283, "ligand's_intrinsic_charge_e": -0.18}, {"ligand": "Me", "count": 1, "distances_Å": {"Si–C": 1.854}, "bond_order": 0.87, "relaxed_force_constant_N_per_m": 303, "ligand's_intrinsic_charge_e": -0.3}, {"ligand": "OEt", "count": 2, "distances_Å": {"Si–O": 1.643}, "bond_order": 0.77, "relaxed_force_constant_N_per_m": 458, "ligand's_intrinsic_charge_e": -0.46}], "angles_degrees": {"C–Si–H": [113], "C–Si–O": [106, 113], "H–Si–O": [103, 110], "O–Si–O": [112]}, "centre's_charge_e": {"intrinsic": 1.4, "Bader": 3.04}, "dipole_moment_D": 1.0, "highest_filled_level_eV": -7.96, "orbital_gap_eV": 7.8, "zero_point_energy_kJ_per_mol": 493.8, "entropy_at_298_K_J_per_mol_K": 449, "strongest_harmonic_infrared_bands_[cm⁻¹,km/mol]": [[887, 146], [898, 170], [1147, 297], [1159, 141], [2222, 143]], "atoms_Å": "Si 0.000 0.000 0.000; H 0.789 1.248 0.144; C -1.074 -0.366 1.466; H -1.750 0.471 1.650; H -1.687 -1.254 1.299; H -0.472 -0.524 2.362; C -1.792 0.534 -3.500; C -0.605 0.524 -2.570; O -1.027 0.142 -1.274; H -2.551 1.233 -3.147; H -1.486 0.833 -4.505; H -2.243 -0.458 -3.557; H -0.143 1.518 -2.530; H 0.157 -0.174 -2.935; C 0.502 -3.017 -1.652; C 0.914 -2.543 -0.276; O 1.145 -1.149 -0.242; H 0.388 -4.103 -1.660; H 1.259 -2.746 -2.390; H -0.448 -2.570 -1.950; H 1.846 -3.027 0.027; H 0.153 -2.823 0.463"}}, {"species": "HF", "name": "hydrogen fluoride", "formula": "HF", "smiles": "F", "spin": "singlet"}, {"species": "SiHMeF(OEt)", "name": "ethoxyfluoro(methyl)silane", "formula": "C3H9FOSi", "spin": "singlet", "starts_relaxed": {"by the learned potential": 32, "by DFT, until clearly higher": 3}, "in_PBE0-D3(BJ)": {"bonds_to_the_centre": [{"ligand": "H", "count": 1, "distances_Å": {"Si–H": 1.484}, "bond_order": 0.86, "relaxed_force_constant_N_per_m": 282, "ligand's_intrinsic_charge_e": -0.2}, {"ligand": "Me", "count": 1, "distances_Å": {"Si–C": 1.842}, "bond_order": 0.89, "relaxed_force_constant_N_per_m": 317, "ligand's_intrinsic_charge_e": -0.29}, {"ligand": "F", "count": 1, "distances_Å": {"Si–F": 1.604}, "bond_order": 0.64, "relaxed_force_constant_N_per_m": 496, "ligand's_intrinsic_charge_e": -0.57}, {"ligand": "OEt", "count": 1, "distances_Å": {"Si–O": 1.627}, "bond_order": 0.81, "relaxed_force_constant_N_per_m": 496, "ligand's_intrinsic_charge_e": -0.44}], "angles_degrees": {"C–Si–F": [109], "C–Si–H": [114], "C–Si–O": [108], "F–Si–H": [105], "F–Si–O": [110], "H–Si–O": [110]}, "centre's_charge_e": {"intrinsic": 1.5, "Bader": 3.06}, "dipole_moment_D": 1.34, "highest_filled_level_eV": -8.42, "orbital_gap_eV": 8.3, "zero_point_energy_kJ_per_mol": 314.1, "entropy_at_298_K_J_per_mol_K": 384, "strongest_harmonic_infrared_bands_[cm⁻¹,km/mol]": [[899, 145], [920, 198], [994, 115], [1152, 313], [2219, 132]], "atoms_Å": "Si 0.000 0.000 0.000; H -0.441 1.328 -0.494; C -1.369 -1.095 0.565; H -1.914 -0.633 1.390; H -0.975 -2.053 0.910; H -2.072 -1.285 -0.248; F 0.744 -0.684 -1.245; C 2.608 1.362 2.609; C 2.167 1.059 1.200; O 1.047 0.189 1.231; H 3.482 2.016 2.600; H 2.869 0.442 3.134; H 1.810 1.859 3.164; H 1.907 1.986 0.674; H 2.976 0.580 0.640"}}, {"species": "EtOH", "name": "ethanol", "formula": "C2H6O", "smiles": "CCO", "spin": "singlet"}], "run_times": ["search over shapes, conformers and spins, with the learned potential OrbMol-v2, 4 runs (2 to 22 atoms): 10 to 78 s each on 4 vCPUs (AMD EPYC).", "PBE0-D3(BJ) relaxations and vibrations, in the DFT code (22 atoms): 119 s on 8 vCPUs (AMD EPYC).", "single points in four functionals, with PBE0's charges and bond orders, in the DFT code, 2 runs (22 to 24 atoms): 76 to 112 s each on 8 vCPUs (AMD EPYC).", "PBE0-D3(BJ) relaxations and vibrations, in the DFT code, 3 runs (2 to 15 atoms): 4 to 99 s each on 4 vCPUs (AMD EPYC).", "single points in four functionals, with PBE0's charges and bond orders, in the DFT code, 3 runs (2 to 15 atoms): 9 to 69 s each on 4 vCPUs (AMD EPYC).", "CCSD(T) in a triple-zeta basis, and MP2 in a quadruple-zeta one, in the DFT code, 2 runs (22 to 24 atoms): 186 to 486 s each on 32 vCPUs (AMD EPYC).", "CCSD(T) in a triple-zeta basis, and MP2 in a quadruple-zeta one, in the DFT code (2 atoms): 3 s on 4 vCPUs (AMD EPYC).", "CCSD(T) in a triple-zeta basis, and MP2 in a quadruple-zeta one, in the DFT code (15 atoms): 67 s on 16 vCPUs (AMD EPYC).", "CCSD(T) in a triple-zeta basis, and MP2 in a quadruple-zeta one, in the DFT code (9 atoms): 7 s on 8 vCPUs (AMD EPYC).", "search for the saddle point, with the learned potential OrbMol-v2 (24 atoms): 492 s on 4 vCPUs (AMD EPYC).", "PBE0-D3(BJ) saddle search and vibrations, in the DFT code (24 atoms): 158 s on 8 vCPUs (AMD EPYC)."]}